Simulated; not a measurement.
{"formula": "Sc2V4Ga3C3", "space_group": "C2/c", "property": "Bader charges", "method": {"name": "r²SCAN, with Bader's analysis of the density", "program": "our DFT code", "known_error": "In our tests on over 100 crystals, our DFT code's and VASP's mean charges of an element differed by 0.01 e in the median, and by about 0.3 e at most, in perchlorates, where our DFT code's match a calculation with all the electrons."}, "notes": ["Sites are numbered by element in the order of the structure's list, and are given only where an element's atoms differ by 0.05 e or more.", "A Bader charge is not an oxidation state: in a salt it's usually smaller, and in an alloy it also counts how the atoms share the space.", "Our own script averages the atoms' charges, and gives any maximum of the density on a bond between two like atoms of a non-metal or metalloid to those atoms.", "Electrons between the atoms, as in an electride, count as an atom's unless the density has a maximum there."], "caution": "The crystal's structure or ground state is in some doubt; see the notes after the results.", "structure": {"cell": {"a": 9.124, "b": 5.259, "c": 13.358, "beta": 103.55}, "sites": [["Sc", "8f", 0.0405, 0.0793, 0.8887], ["V", "8f", 0.1098, 0.4049, 0.0766], ["V", "8f", 0.2298, 0.4224, 0.4235], ["Ga", "4e", 0, 0.4419, 0.25], ["Ga", "8f", 0.2378, 0.1518, 0.2522], ["C", "4c", 0.25, 0.25, 0], ["C", "8f", 0.0866, 0.26, 0.4999]], "relaxed_in": "r²SCAN", "starting_structure": "a calculated one from the Open Quantum Materials Database"}, "values": {"mean_charges_e": {"Sc": 1.6, "V": 1.22, "Ga": -0.84, "C": -1.85}, "charges_of_unlike_sites_e": {"C1": -1.88, "C2": -1.83}, "mean_basin_volumes_Å3": {"Sc": 10.6, "V": 9.7, "Ga": 19.8, "C": 12.1}}, "ground_state": {"method": "r²SCAN", "program": "our DFT code", "energy_above_hull_meV_per_atom": 0, "magnetic_order": "ferromagnetic", "kind_of_order_is_decided_in_this_method": false}, "notes_on_the_results": {"notes": ["The remaining notes are on the crystal's structure and ground state.", "The magnetic order is undecided, since the lowest states are too close to rank with confidence. DFT often gives a metal weak moments that the real one lacks, so this one's may not be real."]}, "run_times": {"this_property": ["Our DFT code, r²SCAN single point with Bader charges (24 atoms, 300 k-points, spin-polarised): 2.0 min on 16 vCPUs (AMD EPYC)."]}}